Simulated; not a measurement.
{"formula": "Sr2CrRuO6", "space_group": "C2/m", "property": "electric field gradients and quadrupole couplings", "method": {"name": "r²SCAN+U (U = 1 eV on Cr)", "program": "dft", "known_error": "In our tests on 74 crystals, none a known magnet or with a U, 83 quadrupole couplings lay typically 10% from the measured ones, but small ones can be far off, and in four salts with nearly degenerate d orbitals Fe's Mössbauer splittings were mostly 1.6 to 3 times too large."}, "notes": ["The gradients are for atoms at rest. Vzz is the tensor's principal value of largest size. A coupling is the size of eQVzz/h, for the isotope's tabulated quadrupole moment Q (Stone, IAEA, INDC(NDS)-0833, 2021). A site's number counts its element's sites in the structure's order.", "The gradients are those of the magnetic state, whose order, uneven filling of the orbitals or slight distortion can give a site a gradient or an asymmetry that the structure's symmetry forbids. Where it makes a site's atoms differ, the largest is given. An NQR line leaves out the hyperfine field of that order, which would split it.", "The remaining notes are on the crystal's structure and ground state.", "r²SCAN+U can choose the wrong magnetic order, or give one to a crystal that really has none."], "caution": "The crystal's structure or ground state is in some doubt; see the notes after the results.", "structure": {"cell": {"a": 9.524, "b": 5.493, "c": 5.521, "beta": 125.42}, "sites": [["Sr", "4i", 0.2501, 0, 0.7492], ["Cr", "2a", 0, 0, 0], ["Ru", "2d", 0, 0.5, 0.5], ["O", "4i", 0.2508, 0, 0.2142], ["O", "8j", 0.0188, 0.2507, 0.2698]], "relaxed_in": "r²SCAN+U (U = 1 eV on Cr)", "starting_structure": "a calculated one from the Alexandria database"}, "values": {"sites": {"Sr": {"Vzz_1e21_V_per_m2": -1.27, "asymmetry": 0.52, "isotope": "87Sr", "quadrupole_coupling_size_MHz": 9.4, "highest_NQR_line_MHz": 1.53}, "Cr": {"Vzz_1e21_V_per_m2": -0.2, "asymmetry": 0.75, "isotope": "53Cr", "quadrupole_coupling_size_MHz": 0.739, "highest_NQR_line_MHz": 0.403}, "Ru": {"Vzz_1e21_V_per_m2": -0.23, "asymmetry": 0.57, "isotope": "101Ru", "quadrupole_coupling_size_MHz": 2.58, "highest_NQR_line_MHz": 0.732}, "O1": {"Vzz_1e21_V_per_m2": 8.84, "asymmetry": 0.05, "Vzz_axis": "along its bonds to Cr and Ru", "isotope": "17O", "quadrupole_coupling_size_MHz": 5.47, "highest_NQR_line_MHz": 1.64}, "O2": {"Vzz_1e21_V_per_m2": 8.91, "asymmetry": 0.01, "Vzz_axis": "along its bonds to Cr and Ru", "isotope": "17O", "quadrupole_coupling_size_MHz": 5.52, "highest_NQR_line_MHz": 1.66}}}, "ground_state": {"method": "r²SCAN+U", "program": "dft", "energy_above_hull_meV_per_atom": 0, "magnetic_order": "ferrimagnetic"}, "notes_on_the_results": {"notes": ["By Löwdin's projections, O1's p orbital along the axis of Vzz holds 1.52 electrons, and the two across it 1.72 each on average; O2's p orbital along the axis of Vzz holds 1.51 electrons, and the two across it 1.72 each on average. These counts move charge from anions to cations, so they compare only between sites with like neighbours, and to about 0.03 electron. In our tests such counts followed large changes of a gradient, but not always those of about 10%.", "The remaining notes are on the crystal's structure and ground state.", "The crystal has moments on Ru, which has no U, and in our tests on such compounds the gap in r²SCAN+U was typically a third of HSE06's.", "The ground state leaves out spin–orbit coupling, which is strong on Ru, and can change or remove the moments, and with them the order and any gap."]}, "run_times": {"this_property": ["r²SCAN+U single point with electric field gradients (10 atoms, 300 k-points, spin-polarised): 16 s on 16 vCPUs (AMD EPYC).", "r²SCAN+U single point (10 atoms, 300 k-points, spin-polarised): 22 s on 16 vCPUs (AMD EPYC).", "Together these used 10 vCPU-minutes."]}}